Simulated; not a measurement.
{"conductor": "Cu (fcc)", "boundary": "Σ3 (111)[1-10] symmetric tilt boundary (the coherent twin)", "disorientation_deg": 60.0, "guest": "P", "series": ["The resistance that guests add to the Σ3 (111)[1-10] symmetric tilt boundary of Cu (fcc)", "The resistance that P adds to conductors' grain boundaries"], "method": "Landauer transmission at zero bias between two semi-infinite perfect crystals, from plane-wave PAW DFT in our DFT code, in r²SCAN, PBEsol and LAK (the meta-GGA of Lebeda, Aschebrock and Kümmel), all on one structure. The junction's potential comes from a slab of 69 atoms, with about 15 Å or more of each crystal, k-points that span 38 Å or more, a Gaussian smearing of 0.1 eV and no search for lower electronic states. Each crystal's potential comes from a bulk run of its own. The plane waves fade out smoothly around 450 eV in r²SCAN, 360 eV in PBEsol and 570 eV in LAK. The conductance per area, G, is averaged over the electrons' energies at 300 K, with the atoms at rest, and is summed over 1,703 inequivalent k-points in r²SCAN, which the program refined. With G₁ and G₂ the perfect crystals' ballistic conductances, the specific resistance is 1/G − (1/G₁ + 1/G₂)/2, a formula that takes the arriving electrons' directions to be randomised. 1 fΩ m² is 10⁻¹⁵ Ω m². Those sizes and methods are of the cell with 6.02 guests per nm². The clean boundary has the same cutoffs, in its own repeat.", "structure_found_by": "The clean boundary is flat, ordered and at 0 K. 3,379 trials on interatomic potentials, ranked by the learned potential PET-MAD, proposed its forms. r²SCAN relaxed the best in a periodic bicrystal, whose boundaries are about 12 Å apart, and this is the lowest that ended soundly, or the simplest that ties with it. It was then set between two perfect crystals at r²SCAN's lattice, which were held at the offset of that bicrystal's grains, and r²SCAN relaxed the 19 Å between them again, in a slab with about 7 Å or more of each. At 1.51 guests per nm², a learned potential proposed the guest's sites, r²SCAN relaxed 3 of them, and the lowest sound one was taken. Each denser cell starts from that site in a smaller repeat, with no new search, so it needn't be the lowest form at its coverage, and whether it would form wasn't calculated. Every cell was relaxed as a bicrystal with guests at one of its two boundaries, whose grains could part and slide, and then between perfect crystals as the clean one was. The guests are an ordered array, and not a random one. The dilute guest had no moment over 0.1 μB, so no cell has spin.", "tests": "On 15 ordered grain boundaries in 11 conductors, 25 Å of each crystal in the slab changed the resistance by at most 0.5%. Relaxing a region about 10 Å thicker around each of those boundaries changed its resistance by at most 2%. As a second code, SIESTA with TBtrans repeated 200 of our smaller ordered boundaries in PBEsol, on the same structures and by the same formula. Of those, 95 had a guest, and 183 were drawn at random. It gave no result on 2 more. Our DFT code's whole resistance differed from SIESTA's by a median 1.3%, and by at most 20%. In seven null tests, in which the guest was the host's own atom in a shaken supercell, the resistance came within 1.5% of the clean boundary's, and our margin for a real change is twice that. Without the refined run, what the guests add in the main method moved by a median 0.2% of the clean boundary's resistance, and by at most 3%, in 51 cells of 19 cases. A null test at copper's coherent twin was then 3.6% off, so without that run the margin is 7% at a boundary that reflects under a tenth.", "lab_check": "We found no usable measurement of what a known amount of an impurity adds to a boundary's resistance. On elemental metals' clean boundaries this method missed its lab check, as in earlier studies, since real polycrystals resisted up to several times as much.", "the_dilute_site": {"about": "In r²SCAN, PBEsol and RPBE, on r²SCAN's structures, scaled to each method's lattice, at a fixed length and at 0 K. A negative energy favours the boundary over the guest's lowest site in the bulk. In 20 tests, twice the area moved such an energy by about 0.04 eV on average (3 to 6% of the mean size), and by 0.2 eV at most. The lab check above isn't of these energies.", "sort": "in place of Cu", "distance_from_the_boundary's_plane_A": 0.0, "segregation_energy_eV": {"r²SCAN": -0.03, "PBEsol": -0.03, "RPBE": -0.02}}, "by_coverage": [{"guests_per_nm2": 1.51, "guests'_spacing_along_their_rows_and_between_those_A": [8.8, 7.6], "doubts": ["Some of these results are doubtful; see the notes after them."], "results": {"r²SCAN": {"specific_resistance_fOhm_m2": 0.157, "conductance_per_fOhm_m2": 0.949, "perfect_crystal's_ballistic_conductance_per_fOhm_m2": 1.12, "percent_of_channels_reflected": 14.9, "program's_estimate_of_the_k_sum's_error_in_the_conductance_percent": 0.3}, "PBEsol": {"specific_resistance_fOhm_m2": 0.151, "conductance_per_fOhm_m2": 0.9537, "perfect_crystal's_ballistic_conductance_per_fOhm_m2": 1.11, "percent_of_channels_reflected": 14.4, "program's_estimate_of_the_k_sum's_error_in_the_conductance_percent": 0.5}, "LAK": {"specific_resistance_fOhm_m2": 0.165, "conductance_per_fOhm_m2": 0.9419, "perfect_crystal's_ballistic_conductance_per_fOhm_m2": 1.12, "percent_of_channels_reflected": 15.5, "program's_estimate_of_the_k_sum's_error_in_the_conductance_percent": 0.2}}, "clean_boundary's_specific_resistance_fOhm_m2": {"r²SCAN": 0.0251, "PBEsol": 0.0267, "LAK": 0.0257}, "added_resistance_fOhm_m2": {"r²SCAN": 0.132, "PBEsol": 0.124, "LAK": 0.139}, "added_as_percent_of_the_clean": {"r²SCAN": 526, "PBEsol": 467, "LAK": 543}, "agreement": "All 3 methods with a value have it raise the resistance, by 467% to 543%.", "in_r²SCAN": {"guest's_neighbours_within_1.25_times_its_shortest_bonds_A": {"Cu": [2.52, 2.52, 2.52, 2.52, 2.52, 2.52, 2.53, 2.53, 2.53, 2.53, 2.53, 2.53]}, "widening_over_the_clean_boundary_A": 0.0, "grains'_slide_from_the_start_A": 0.0, "largest_change_in_a_distance_under_3.5_A_from_the_start_A": 0.01, "guest's_Bader_charge_e": -0.58}, "notes_on_the_results": {"doubts": ["In r²SCAN and PBEsol and LAK this cell or the clean one lacks the second, refined self-consistent run, so their difference is less sure."]}}, {"guests_per_nm2": 3.01, "guests'_spacing_along_their_rows_and_between_those_A": [5.1, 6.6], "doubts": ["Some of these results are doubtful; see the notes after them."], "results": {"r²SCAN": {"specific_resistance_fOhm_m2": 0.238, "conductance_per_fOhm_m2": 0.881, "perfect_crystal's_ballistic_conductance_per_fOhm_m2": 1.11, "percent_of_channels_reflected": 21.0, "program's_estimate_of_the_k_sum's_error_in_the_conductance_percent": 0.3}, "PBEsol": {"specific_resistance_fOhm_m2": 0.225, "conductance_per_fOhm_m2": 0.8907, "perfect_crystal's_ballistic_conductance_per_fOhm_m2": 1.11, "percent_of_channels_reflected": 20.0, "program's_estimate_of_the_k_sum's_error_in_the_conductance_percent": 0.3}, "LAK": {"specific_resistance_fOhm_m2": 0.255, "conductance_per_fOhm_m2": 0.8677, "perfect_crystal's_ballistic_conductance_per_fOhm_m2": 1.11, "percent_of_channels_reflected": 22.2, "program's_estimate_of_the_k_sum's_error_in_the_conductance_percent": 0.3}}, "clean_boundary's_specific_resistance_fOhm_m2": {"r²SCAN": 0.0251, "PBEsol": 0.0267, "LAK": 0.0257}, "added_resistance_fOhm_m2": {"r²SCAN": 0.213, "PBEsol": 0.198, "LAK": 0.23}, "added_as_percent_of_the_clean": {"r²SCAN": 848, "PBEsol": 743, "LAK": 894}, "agreement": "All 3 methods with a value have it raise the resistance, by 743% to 894%.", "in_r²SCAN": {"guest's_neighbours_within_1.25_times_its_shortest_bonds_A": {"Cu": [2.51, 2.52, 2.52, 2.53, 2.53, 2.53, 2.53, 2.53, 2.53, 2.53, 2.54, 2.54]}, "widening_over_the_clean_boundary_A": 0.04, "grains'_slide_from_the_start_A": 0.0, "largest_change_in_a_distance_under_3.5_A_from_the_start_A": 0.07, "guest's_Bader_charge_e": -0.57}, "notes_on_the_results": {"doubts": ["In r²SCAN and PBEsol and LAK this cell or the clean one lacks the second, refined self-consistent run, so their difference is less sure."]}}, {"guests_per_nm2": 6.02, "guests'_spacing_along_their_rows_and_between_those_A": [4.4, 3.8], "doubts": ["Some of these results are doubtful; see the notes after them."], "results": {"r²SCAN": {"specific_resistance_fOhm_m2": 0.319, "conductance_per_fOhm_m2": 0.8233, "perfect_crystal's_ballistic_conductance_per_fOhm_m2": 1.12, "percent_of_channels_reflected": 26.2, "program's_estimate_of_the_k_sum's_error_in_the_conductance_percent": 0.3}, "PBEsol": {"specific_resistance_fOhm_m2": 0.297, "conductance_per_fOhm_m2": 0.8374, "perfect_crystal's_ballistic_conductance_per_fOhm_m2": 1.11, "percent_of_channels_reflected": 24.9, "program's_estimate_of_the_k_sum's_error_in_the_conductance_percent": 0.3}, "LAK": {"specific_resistance_fOhm_m2": 0.346, "conductance_per_fOhm_m2": 0.8047, "perfect_crystal's_ballistic_conductance_per_fOhm_m2": 1.12, "percent_of_channels_reflected": 27.8, "program's_estimate_of_the_k_sum's_error_in_the_conductance_percent": 0.3}}, "clean_boundary's_specific_resistance_fOhm_m2": {"r²SCAN": 0.0251, "PBEsol": 0.0267, "LAK": 0.0257}, "added_resistance_fOhm_m2": {"r²SCAN": 0.293, "PBEsol": 0.271, "LAK": 0.32}, "added_as_percent_of_the_clean": {"r²SCAN": 1169, "PBEsol": 1015, "LAK": 1248}, "agreement": "All 3 methods with a value have it raise the resistance, by 1015% to 1248%.", "in_r²SCAN": {"guest's_neighbours_within_1.25_times_its_shortest_bonds_A": {"Cu": [2.53, 2.53, 2.53, 2.53, 2.53, 2.53, 2.53, 2.54, 2.54, 2.54, 2.54, 2.54]}, "widening_over_the_clean_boundary_A": 0.0, "grains'_slide_from_the_start_A": 0.0, "largest_change_in_a_distance_under_3.5_A_from_the_start_A": 0.07, "guest's_Bader_charge_e": -0.56}, "notes_on_the_results": {"doubts": ["In r²SCAN and PBEsol and LAK this cell or the clean one lacks the second, refined self-consistent run, so their difference is less sure."]}}], "the_boundary": {"about": "In r²SCAN, for the clean boundary in the periodic bicrystal. A bond joins atoms within 3.05 Å. An atom is disturbed if its neighbours lie, as a root mean square, over a tenth of the shortest bond from their places in either grain. So small an energy is sensitive to the k-points. ", "lattice_constants_A": [3.576, 3.576, 3.576], "energy_J_m2": 0.024, "excess_volume_A3_per_A2": 0.0, "repeat's_area_A2": 5.5, "the_boundary's_plane_is": "a mirror", "disturbed_atoms_per_nm2": 18.1, "net_bonds_missing_per_nm2": 0.0, "shortest_distances_A": {"bicrystal": {"Cu–Cu": 2.53}, "bulk": {"Cu–Cu": 2.53}}}, "structure_at_6.02_guests_per_nm2": {"guest's_place_among_the_atoms_between_counted_from_0": 14, "repeat_in_the_plane_A": [[3.7926, 2.1896, 0.0], [-3.7926, 2.1896, 0.0]], "lower_crystal": {"fills_the_heights_below_A": 3.088, "vectors_A": [[1.2642, -2.1896, 0.0], [2.5284, 0.0, 0.0], [1.2642, -0.7299, 2.0644]], "atoms_A": [["Cu", -0.01, 2.197, 6.184]]}, "atoms_between_A": [["Cu", -1.276, 2.927, 4.119], ["Cu", 1.254, 2.928, 4.119], ["Cu", -0.01, 0.737, 4.119], ["Cu", -0.011, 2.198, 6.179], ["Cu", 2.517, 2.198, 6.179], ["Cu", -2.539, 2.198, 6.185], ["Cu", -0.015, 3.656, 8.246], ["Cu", 1.252, 1.472, 8.246], ["Cu", -1.273, 1.467, 8.246], ["Cu", 1.252, 2.937, 10.302], ["Cu", -1.284, 2.924, 10.302], ["Cu", -0.005, 0.735, 10.302], ["Cu", -0.014, 2.2, 12.382], ["Cu", 2.515, 2.2, 12.382], ["P", -2.54, 2.198, 12.383], ["Cu", -0.005, 0.735, 14.461], ["Cu", 1.252, 2.938, 14.462], ["Cu", -1.284, 2.925, 14.462], ["Cu", -0.014, 3.657, 16.517], ["Cu", 1.252, 1.472, 16.518], ["Cu", -1.273, 1.467, 16.517], ["Cu", -2.54, 2.198, 18.578], ["Cu", -0.011, 2.198, 18.585], ["Cu", 2.517, 2.198, 18.585], ["Cu", -1.276, 2.927, 20.644], ["Cu", -0.01, 0.738, 20.644], ["Cu", 1.254, 2.929, 20.644]], "upper_crystal": {"fills_the_heights_above_A": 21.676, "vectors_A": [[-1.2642, 2.1896, 0.0], [-2.5284, 0.0, 0.0], [-1.2642, 0.7299, 2.0644]], "atoms_A": [["Cu", -0.01, 2.198, 18.579]]}}, "notes_on_the_results": {"doubts": ["In r²SCAN the guest hardly binds to this boundary, if at all, so it wouldn't gather there. Its site lies 0.0 Å from the plane."]}, "run_times": ["r²SCAN relaxation between two leads, in our DFT code, 2 runs (15 to 45 atoms): 8 to 73 s each on 16 vCPUs (AMD EPYC).", "r²SCAN relaxation of a bicrystal and its third vector, in our DFT code (144 atoms): 81 s on 32 vCPUs (AMD EPYC).", "r²SCAN relaxation of a bicrystal and its third vector, in our DFT code (144 atoms): 11 s on one H200.", "r²SCAN relaxation between two leads, in our DFT code, 2 runs (90 to 180 atoms): 114 to 227 s each on 32 vCPUs (AMD EPYC).", "r²SCAN transmission in our DFT code, 2 runs (138 to 276 atoms): 5,639 to 6,313 s each on 32 vCPUs (AMD EPYC, Intel Xeon).", "PBEsol transmission in our DFT code, 2 runs (138 to 276 atoms): 3,736 to 4,488 s each on 32 vCPUs (AMD EPYC, Intel Xeon).", "LAK transmission in our DFT code, in which at least one calculation stopped for want of memory (276 atoms): 1,347 s on 32 vCPUs (Intel Xeon).", "LAK transmission in our DFT code (276 atoms): 488 s on one H100.", "r²SCAN transmission in our DFT code, 2 runs (23 to 69 atoms): 49 to 876 s each on 16 vCPUs (AMD EPYC).", "PBEsol transmission in our DFT code, 2 runs (23 to 69 atoms): 35 to 792 s each on 16 vCPUs (AMD EPYC, Intel Xeon).", "LAK transmission in our DFT code, 2 runs (23 to 69 atoms): 79 to 926 s each on 16 vCPUs (AMD EPYC, Intel Xeon).", "r²SCAN relaxation of a bicrystal and its third vector, in our DFT code, 4 runs (36 to 72 atoms): 10 to 60 s each on 16 vCPUs (AMD EPYC).", "LAK transmission in our DFT code (138 atoms): 2,446 s on 32 vCPUs (AMD EPYC)."]}